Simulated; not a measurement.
{"formula": "C24H18Cl2N2PdS2", "space_group": "P-1", "property": "relaxed structure and formation energy", "method": {"name": "r²SCAN+rVV10", "program": "dft", "known_error": "On molecular and organic crystals with hydrogen in our tests, none with a Hubbard U, it put 14 formation energies 0.1 eV per atom below their measured enthalpies, and made volumes 5% too small, on average. Its competing phases and elements may have used any of our builds. Put on one zero, their energies agreed within 0.13 meV per atom in nine of ten, but about one magnetic run in fifty ended in another state."}, "notes": ["The hull is built from a list of measured and predicted phases of these elements, in the same method. Most of those were relaxed by a learned potential and then loosely by DFT, which in a few left the potential's cell as it was.", "In our tests the cohesive energies of 22 transition metals missed by 0.4 eV per atom on average, and a compound carries its elements' errors in proportion.", "The formation energy leaves out zero-point energy, which matters with so much hydrogen, and in our tests those of compounds rich in N–H bonds lay 0.06 to 0.19 eV per atom below their measured enthalpies.", "The cohesive energy is relative to free atoms, and not to free molecules.", "An organic compound can lie far above the hull and still keep, since its bonds change only over high barriers.", "The groups are judged by their atoms' distances, and leave out bonds to metals.", "A label such as H1 counts that element's sites, in the structure's order.", "Our list of phases has no other structure of this formula, so none was compared."], "caution": "Some of these results are doubtful; see the notes after them.", "structure": {"cell": {"a": 7.416, "b": 8.875, "c": 8.757, "alpha": 70.45, "beta": 80.53, "gamma": 87.2}, "sites": [["N", "2i", 0.1652, 0.5934, 0.883], ["H", "2i", 0.1308, 0.4875, 0.8734], ["H", "2i", 0.0944, 0.5874, 0.6018], ["H", "2i", 0.1311, 0.8117, 0.3412], ["H", "2i", 0.2221, 0.3259, 0.1115], ["H", "2i", 0.2508, 0.0743, 0.3251], ["H", "2i", 0.3205, 0.1115, 0.5797], ["H", "2i", 0.3907, 0.2971, 0.3419], ["H", "2i", 0.4819, 0.8031, 0.1711], ["H", "2i", 0.4717, 0.4646, 0.6323], ["Pd", "1a", 0, 0, 0], ["C", "2i", 0.1441, 0.7027, 0.5957], ["C", "2i", 0.1672, 0.8289, 0.4492], ["C", "2i", 0.1849, 0.7215, 0.739], ["C", "2i", 0.2337, 0.9762, 0.4405], ["C", "2i", 0.2473, 0.8717, 0.7297], ["C", "2i", 0.2535, 0.5803, 0.0135], ["C", "2i", 0.2733, 0.9974, 0.5811], ["C", "2i", 0.2765, 0.4297, 0.128], ["C", "2i", 0.3249, 0.7144, 0.0342], ["C", "2i", 0.3711, 0.4148, 0.256], ["C", "2i", 0.4235, 0.698, 0.1608], ["C", "2i", 0.4476, 0.548, 0.2718], ["S", "2i", 0.2847, 0.9089, 0.9077], ["Cl", "2i", 0.1094, 0.2506, 0.8231]], "relaxed_in": "r²SCAN+rVV10", "before_relaxation": {"source": "a measured one from the Crystallography Open Database", "space_group": "P-1", "cell": {"a": 7.604, "b": 8.854, "c": 8.924, "alpha": 70.98, "beta": 82.3, "gamma": 86.86}, "sites": [["N", "2i", 0.1635, 0.5918, 0.8918], ["H", "2i", 0.0915, 0.5168, 0.9011], ["H", "2i", 0.1028, 0.5972, 0.6125], ["H", "2i", 0.1382, 0.8021, 0.3743], ["H", "2i", 0.2361, 0.3402, 0.1219], ["H", "2i", 0.2486, 0.0443, 0.3599], ["H", "2i", 0.3109, 0.087, 0.5899], ["H", "2i", 0.394, 0.3195, 0.3308], ["H", "2i", 0.471, 0.7908, 0.1725], ["H", "2i", 0.4836, 0.4579, 0.6451], ["Pd", "1a", 0, 0, 0], ["C", "2i", 0.1438, 0.6954, 0.6091], ["C", "2i", 0.1665, 0.8178, 0.4663], ["C", "2i", 0.1821, 0.7178, 0.7499], ["C", "2i", 0.2306, 0.9634, 0.4577], ["C", "2i", 0.2418, 0.8669, 0.7398], ["C", "2i", 0.255, 0.5801, 0.0198], ["C", "2i", 0.2682, 0.9888, 0.5948], ["C", "2i", 0.2823, 0.4313, 0.1313], ["C", "2i", 0.3226, 0.7147, 0.0393], ["C", "2i", 0.3779, 0.4192, 0.2561], ["C", "2i", 0.4227, 0.7005, 0.1631], ["C", "2i", 0.45, 0.5523, 0.2718], ["S", "2i", 0.2772, 0.9084, 0.9147], ["Cl", "2i", 0.0995, 0.2457, 0.8296]]}}, "values": {"formation_energy_eV_per_atom": -0.043, "energy_above_hull_meV_per_atom": 216, "cohesive_energy_eV_per_atom": 5.14, "band_gap_eV": 1.36, "gap_is_direct": false, "least_direct_gap_eV": 1.39, "density_g_per_cm3": 1.78, "volume_Å3_per_atom": 10.93, "magnetic_order": "none", "covalent_groups_of_non_metals_per_formula_unit": {"C12H9NS": 2}, "dimensions_of_bonding": 0, "is_polar": false, "nearest_neighbours_Å": {"N–H": 1.02, "H–C": 1.08, "C–C": 1.38, "N–C": 1.38, "C–S": 1.75, "H–Cl": 2.31, "Pd–Cl": 2.34}, "neighbours": {"N": "1 H at 1.02 Å and 2 C at 1.38 Å (C–N–C 124°)", "H1": "1 N at 1.02 Å, facing 1 Cl at 2.31 Å (N–H···Cl 169°)", "H2, H3, H4, H5, H6, H7, H8 and H9": "1 C at 1.08 to 1.09 Å", "Pd": "2 Cl at 2.34 Å and 2 S at 2.34 Å [PdCl₂S₂ square, angles 84 to 96°]", "C1, C2, C4, C7, C8, C10, C11 and C12": "1 H at 1.08 to 1.09 Å and 2 C at 1.38 to 1.40 Å (C–C–C 119 to 121°)", "C3 and C6": "1 N at 1.38 Å and 2 C at 1.40 Å", "C5 and C9": "2 C at 1.39 to 1.40 Å (121° apart) and 1 S at 1.75 to 1.76 Å", "S": "2 C at 1.75 and 1.76 Å (101° apart) and 1 Pd at 2.34 Å", "Cl": "1 H at 2.31 Å (bonded to another atom) and 1 Pd at 2.34 Å"}, "lowest_mixture_of_other_formulas": [{"formula": "C", "share_of_atoms": 0.439}, {"formula": "CH4", "space_group": "I-43m", "share_of_atoms": 0.255, "formation_energy_eV_per_atom": -0.258, "structure_is_from": "the Materials Project"}, {"formula": "NH4Cl", "space_group": "P-43m", "share_of_atoms": 0.245, "formation_energy_eV_per_atom": -0.706, "structure_is_from": "the Materials Project"}, {"formula": "PdS2", "space_group": "Pbca", "share_of_atoms": 0.061, "formation_energy_eV_per_atom": -0.343, "structure_is_from": "the Materials Project"}], "energy_above_that_mixture_meV_per_atom": 216}, "measured": ["Measured at 295 K: a = 7.604 Å, b = 8.854 Å, c = 8.924 Å, α = 70.98°, β = 82.30° and γ = 86.86° (Zhang et al., Acta Crystallographica E, 2005; COD 2205369). The relaxed volume is 4.8% smaller. In the measured cell, the relaxed fractional coordinates put every atom but H within 0.16 Å of its measured place, and every H within 0.49 Å. A measured place of H is often rough, above all where it was found with X-rays, which hardly see H and put it too near the atom that it is bonded to."], "notes_on_the_results": {"notes": ["DFT reaches this structure both by itself and after a learned potential has taken the relaxation's first steps. No distortion of lower symmetry was looked for, except any that an order of spins or orbitals brings, so the crystal may be unstable against one.", "The strongest bonds, judged by their lengths, form separate PdC₂₄N₂H₁₈S₂Cl₂ groups, and the shortest contact between those is H–H at 2.16 Å. Between atoms other than H it is N–N at 3.07 Å.", "The formation energy is relative to N₂ molecules, H₂ molecules, fcc Pd (ferromagnetic in r²SCAN+rVV10, unlike the real metal; the moments lower that metal by about 10 meV per Pd atom), graphite, orthorhombic S₈ and Cl₂ molecules.", "No moments survive from a start with parallel spins.", "Holding a net 2 μB per Pd in place of 0 costs 1.5 eV with no atom moved, so that wasn't relaxed.", "The band gap is indirect, from a point near k = (0.11, 0.08, 0.36) to the zone-boundary point k = (0.5, 0.5, 0.5). The least direct gap lies at the zone-boundary point k = (0.5, 0.5, 0.5). Here k is in the reciprocal axes of the conventional cell.", "In our tests on crystals of molecules, so narrow a gap in r²SCAN+rVV10 was typically 25 to 40% narrower than HSE06's."]}, "run_times": {"relaxation_and_ground_state": ["The learned potential PET-MAD, first guess at the structure, which DFT may not use (49 atoms): 38 s on 4 vCPUs (Intel Xeon).", "r²SCAN+rVV10 single point, 3 runs (49 atoms, spin-polarised): from 13 s (18 k-points) to 81 s (80 k-points) on 16 vCPUs, summing to 1.8 min.", "r²SCAN+rVV10 relaxation, 5 runs (49 atoms): from 7 s (18 k-points, 2 steps) to 34 s (18 k-points, 14 steps) on 16 vCPUs (AMD EPYC), summing to 82 s.", "r²SCAN+rVV10 single point with band energies, 2 runs (49 atoms, 18 k-points): 11 s (bands at 53 k-points) and 17 s (bands at 77 k-points) on 16 vCPUs.", "Together these used 60 vCPU-minutes."]}}